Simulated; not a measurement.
{"formula": "La3BO3N2", "space_group": "Pnma", "property": "point defect", "of": {"defect": "O on N's site", "site": ["N", "4c", 0.2329, 0.25, 0.5319]}, "method": {"name": "r²SCAN supercell at one k-point, searched from several starting structures in PBEsol, relaxed in VASP, given its energies by single points in our DFT code, corrected for its size, and set against HSE06's band edges", "program": "VASP 6.6.1 for the supercells' structures, with our DFT code for their energies, our DFT code for the band edges and the permittivity, and pydefect 0.10.1 for the correction", "known_error": "This sort of defect wasn't checked systematically, but donors' levels deeper than 0.1 eV were 0.4 eV from measured ones on average, and anion vacancies' 0.6 eV; formation energies were 0.5 eV off for Schottky and Frenkel pairs, nearly all in halides, and a like calculation of neutral oxygen vacancies was 0.8 eV off. All those tests but the oxygen vacancies' had VASP's energies for the supercells, and not our DFT code's. The cells weren't relaxed again in our DFT code, which would usually change the energies only slightly."}, "notes": ["Only the nearest neighbours are listed, so longer bonds may be left out.", "The remaining notes are on the crystal's structure and ground state.", "The gap in r²SCAN is typically 20 to 30% too narrow, by our tests."], "caution": "Some of these results are doubtful; see the notes after them.", "structure": {"cell": {"a": 12.721, "b": 3.706, "c": 11.029}, "sites": [["La", "4c", 0.1146, 0.25, 0.1101], ["La", "4c", 0.1275, 0.25, 0.7253], ["La", "4c", 0.3844, 0.25, 0.9172], ["B", "4c", 0.2902, 0.25, 0.4181], ["O", "4c", 0.4032, 0.25, 0.4211], ["O", "4c", 0.4464, 0.25, 0.7102], ["O", "4c", 0.4668, 0.25, 0.1102], ["N", "4c", 0.2329, 0.25, 0.5319], ["N", "4c", 0.2384, 0.25, 0.3002]], "relaxed_in": "r²SCAN", "starting_structure": "a calculated one from the Materials Project"}, "values": {"host_band_gap_eV": 2.15, "stable_charges": [1, 0], "further_charges_may_be_stable": true, "transition_levels": [{"charges": "+1/0", "above_valence_band_eV": 2.13, "below_conduction_band_eV": 0.02, "kind": "shallow donor"}], "formation_energy_with_fermi_level_at_valence_band_top_eV": {"+1": -1.85, "0": 0.28}, "formation_energy_with_fermi_level_in_mid_gap_eV": -0.78, "growth_for_these_energies": {"favours_the_defect": "most", "chemical_potentials_from_elements_at_0_K_eV": {"O": -5.3, "N": -2.24}, "in_equilibrium_with": ["the phases into which the crystal would decompose, in its place", "solid BN from the Materials Project", "solid La₆BO₆N₃ from the Materials Project", "solid LaB₆ from the Materials Project", "solid La₂O₃ from the Materials Project"]}, "opposite_growth": {"chemical_potentials_from_elements_at_0_K_eV": {"O": -4.49, "N": -1.03}, "in_equilibrium_with": ["the phases into which the crystal would decompose, in its place", "N₂ gas at 1000 K and 1 bar", "solid BN from the Materials Project", "solid La₆BO₆N₃ from the Materials Project", "solid LaBN₂ from the Materials Project"], "adds_to_formation_energy_eV": 0.4}}, "ground_state": {"method": "r²SCAN", "program": "our DFT code", "energy_above_hull_meV_per_atom": 7, "magnetic_order": "none"}, "notes_on_the_results": {"notes": ["Charges from +1 to −1 were calculated, in a supercell of 108 atoms whose images lie 11.0 Å apart. There, at one mean-value k-point, away from Γ, VASP relaxed ten defect structures with PBEsol, and then, with r²SCAN, the best at each charge that the defect held. A relaxation stops, often at its first step in the second functional, once it is predicted to gain under 4 meV more in the first or 8 meV in the second, and that gain is counted. One that runs out of steps may have up to 50 meV left. The size correction (after Kumagai and Oba) uses a static permittivity of 23 to 28 by axis. Of two sites it is on the one that is lowest at a charge of +1, by 0.02 eV in PBEsol. Its other charges were started only there, and on another site its levels may differ.", "Aligned by the mean electrostatic potential, HSE06's valence-band top lies 0.52 eV below r²SCAN's, and its conduction-band bottom 0.13 eV above r²SCAN's, whose gap is 1.50 eV with the supercell's settings. Unless it is said below, a deep level stays put while those edges move, so its depth changes by that edge's shift.", "The formation energies and levels are from single points in our DFT code with r²SCAN, at the same k-point, on the structures that VASP relaxed: the perfect cell's and the defect's at a charge of +1. The elements' energies are our DFT code's too, as the chemical potentials are. The structures, the spins, the orbitals that decide which states count and the band masses are VASP's. So are r²SCAN's own gap and band edges above.", "The level (+1/0) is shallow: no deeper state of its electron was found by a search that began in PBEsol, and a hydrogen-like model with a calculated band mass of 0.65 free-electron masses binds it by roughly 0.015 eV.", "At a charge of +1, it has 1 B at 1.43 Å, where N had 1 B at 1.45 Å.", "These energies put the crystal 7 meV per atom above its competing phases of other formulas, which is within the functional's error, so it is taken as level with them, which narrows the chemical potentials' range or fixes them.", "Much of the conduction-band bottom lies on La, whose 4f levels r²SCAN misplaces, so the defect's levels are less sure than usual. At a charge of −1 the extra electrons spread widely from each of the search's usual starting structures that settled in PBEsol, whose conduction band lies too low. So three distorted starting structures were relaxed again at a k-point where that band lies 0.65 eV higher. None gave a settled structure with those electrons localised in the gap. A DX centre isn't ruled out.", "N₂ and O₂ are taken as no richer than at 1000 K and 1 bar, and all else is at 0 K. With the Fermi level less than 1.85 eV above the valence-band top its energy is below zero, so it would form until it had pushed the Fermi level back."]}, "run_times": {"this_property": ["Our DFT code, r²SCAN single point (36 atoms, 20 k-points): 28 s on 4 vCPUs (AMD EPYC).", "Our DFT code, HSE06 single point (36 atoms, 32 k-points): 4.6 min on 32 vCPUs (AMD EPYC).", "Our DFT code, r²SCAN single point with band energies (36 atoms, 48 k-points, bands at 4 k-points): 15 s on 16 vCPUs (AMD EPYC).", "Our DFT code, r²SCAN DFPT Γ-point phonons, permittivity and Born charges with their ground state (36 atoms, 60 k-points, further k-points of its own for the field's response): 5.7 min on 16 vCPUs (AMD EPYC).", "pydefect, finite-size charge corrections, 9 runs: 1 to 6 s each on 4 vCPUs, summing to 33 s.", "Our DFT code, r²SCAN single point, 2 runs (108 atoms, 1 k-point): 55 s (charged cell) and 2.1 min on 4 vCPUs (Intel Xeon).", "Its runs, timed or not, include those on the perfect crystal, and any on an element, but not those behind its hull of competing phases."]}}